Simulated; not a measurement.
{"formula": "NiCr3(SO4)6", "space_group": "R3", "property": "orbital make-up of the electronic states", "method": {"name": "r²SCAN+U (U = 2.4 eV on Ni and 1 eV on Cr), with Löwdin's projections of the states", "program": "our DFT code", "known_error": "In our tests on eleven compounds of Cr to Ni, VASP's U, which acts on other orbitals than our DFT code's, gave the d states 1 to 9 points more of the valence edge, in one made the lowest empty state another band's, and moved the d states' centre up by up to 0.4 eV and the anion's p down by up to 0.6 in the five where those were compared, while another choice of orbitals often changes a share by 10 to 60% of itself."}, "notes": ["Our DFT code projects the states on free atoms' orbitals, made orthogonal by Löwdin's method, and our own script averages over energy, so counts and shares are approximate.", "A shell's centre is the mean energy of the middle 80% of its filled states, over all its element's atoms, and its marks are the means around their 10% and 90% points. Its count includes its share of the bonds, so a formally empty shell has one too.", "What a shell has below the lowest energy that is counted, as in the 2s bands of N, O and F, is left out, so its count can be short.", "Energies are from the valence-band top, and states are counted down to −12 eV. A shell may have gaps between its marks, so its centre is a mean and needn't be a level. Weight in a distant band can pull a mark far out, and the centre too.", "The U lowers the filled states of the shell that it acts on and raises the empty ones, so these figures depend on its size.", "The shares of the highest filled and the lowest empty state are means over any states that are degenerate with them. Those within 0.3 eV can differ, since a flatter band nearby can outweigh that state.", "The rest of the states lies in shells that aren't named, such as most elements' outer s, or in no orbital, as between the atoms. Most metals' empty p shells aren't projected on, so their neighbours' counts and shares take in part of that weight.", "The remaining notes are on the crystal's structure and ground state.", "In our tests on oxides, the gap in r²SCAN with a U missed measured ones by 0.5 eV on average, and was about as often too wide as too narrow.", "r²SCAN+U can choose the wrong magnetic order, or give one to a crystal that really has none."], "caution": "The crystal's structure or ground state is in some doubt; see the notes after the results.", "values": {"filled_shells": {"Ni 3d": {"electrons_per_atom": 8.2, "centre_eV": -2.24, "lower_mark_eV": -5.0, "upper_mark_eV": -0.6}, "Cr 3d": {"electrons_per_atom": 4.0, "centre_eV": -2.67, "lower_mark_eV": -7.1, "upper_mark_eV": -0.2}, "S 3p": {"electrons_per_atom": 1.2, "centre_eV": -6.73, "lower_mark_eV": -7.8, "upper_mark_eV": -3.2}, "O 2p": {"electrons_per_atom": 4.9, "centre_eV": -3.49, "lower_mark_eV": -7.8, "upper_mark_eV": -0.7}}, "shares_within_0.3_eV_of_the_valence_band_top_percent": {"O 2p": 60, "Cr 3d": 33, "Ni 3d": 5, "the rest": 3}, "shares_within_0.3_eV_of_the_conduction_band_bottom_percent": {"O 2p": 53, "Cr 3d": 43, "Ni 3d": 1, "the rest": 3}, "shares_of_the_highest_filled_state_percent": {"O 2p": 60, "Cr 3d": 36, "Ni 3d": 1, "the rest": 2}, "shares_of_the_lowest_empty_state_percent": {"O 2p": 50, "Cr 3d": 45, "Ni 3d": 1, "S 3p": 1, "the rest": 3}, "other_spins_edge_below_the_valence_band_top_eV": 0.29, "other_spins_edge_above_the_conduction_band_bottom_eV": 2.99, "top_and_bottom_have_opposite_spins": false}, "structure": {"cell": {"a": 8.136, "c": 22.059}, "sites": [["Ni", "3a", 0, 0, -0.0006], ["Cr", "3a", 0, 0, 0.2064], ["Cr", "3a", 0, 0, 0.4937], ["Cr", "3a", 0, 0, 0.6995], ["S", "9b", 0.001, 0.7097, 0.0992], ["S", "9b", 0.0504, 0.3777, 0.2673], ["O", "9b", -0.0154, 0.1897, 0.5424], ["O", "9b", 0.0471, 0.8316, 0.442], ["O", "9b", 0.0864, 0.8612, 0.7489], ["O", "9b", 0.0867, 0.853, 0.0521], ["O", "9b", 0.1418, 0.6875, 0.8238], ["O", "9b", 0.1624, 0.4659, 0.9296], ["O", "9b", 0.1872, 0.4281, 0.6138], ["O", "9b", 0.1996, 0.4448, 0.3157]], "relaxed_in": "r²SCAN+U (U = 2.4 eV on Ni and 1 eV on Cr)", "starting_structure": "a calculated one from the Materials Project"}, "ground_state": {"method": "r²SCAN+U", "program": "our DFT code", "energy_above_hull_meV_per_atom": 17, "magnetic_order": "ferrimagnetic", "kind_of_order_is_decided_in_this_method": false}, "notes_on_the_results": {"notes": ["The remaining notes are on the crystal's structure and ground state.", "The magnetic order is undecided, since the lowest states are too close to rank with confidence.", "The electrons with a U may settle in several states, and this is the lowest that a search found in this cell."]}, "run_times": {"this_property": ["Our DFT code, r²SCAN+U single point with density of states (34 atoms, 6×6×6 k-mesh, 9×9×9 k-mesh for the density of states, spin-polarised): 5.1 min on 16 vCPUs (AMD EPYC)."]}}